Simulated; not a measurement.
{"formula": "IrPt2Ag", "space_group": "R-3m", "property": "relaxed structure and formation energy", "method": {"name": "r²SCAN", "program": "dft", "known_error": "On alloys and other crystals with few anions or none in our tests, it missed measured formation enthalpies by 0.05 eV per atom and volumes by 1.5% on average. Its competing phases and elements may have used any of our builds. Put on one zero, their energies agreed within 0.13 meV per atom in nine of ten, but about one magnetic run in fifty ended in another state."}, "notes": ["A learned potential took the relaxation's first steps, and DFT finished it. No distortion of lower symmetry was looked for, except any that an order of spins or orbitals brings, so the crystal may be unstable against one.", "The values with spin–orbit coupling rest on a further run, with no atom moved. All the others leave it out.", "The hull is built from a list of measured and predicted phases of these elements, in the same method. Most of those were relaxed by a learned potential and then loosely by DFT, which in a few left the potential's cell as it was.", "In our tests the cohesive energies of 22 transition metals missed by 0.4 eV per atom on average, and a compound carries its elements' errors in proportion.", "The states at the Fermi level are averaged over about 0.1 eV.", "The formation energy is relative to fcc Ir, fcc Pt and fcc Ag.", "Our list of phases has no other structure of this formula, so none was compared."], "structure": {"cell": {"a": 2.766, "c": 27.83}, "sites": [["Ir", "3a", 0, 0, 0], ["Pt", "6c", 0, 0, 0.2533], ["Ag", "3b", 0, 0, 0.5]], "relaxed_in": "r²SCAN", "before_relaxation": {"source": "a calculated one from the Alexandria database", "space_group": "R-3m", "cell": {"a": 2.783, "c": 28.189}, "sites": [["Ir", "3a", 0, 0, 0], ["Pt", "6c", 0, 0, 0.2532], ["Ag", "3b", 0, 0, 0.5]]}}, "values": {"formation_energy_eV_per_atom": 0.052, "energy_above_hull_meV_per_atom": 92, "cohesive_energy_eV_per_atom": 5.29, "band_gap_eV": 0.0, "states_at_fermi_level_per_eV_per_atom": 0.78, "unenhanced_sommerfeld_coefficient_mJ_per_K2_per_mol_of_atoms": 1.83, "density_g_per_cm3": 18.64, "volume_Å3_per_atom": 15.37, "magnetic_order": "none", "formation_energy_with_spin_orbit_eV_per_atom": 0.051, "band_gap_with_spin_orbit_eV": 0.0, "states_at_fermi_level_with_spin_orbit_per_eV_per_atom": 0.82, "dimensions_of_bonding": 3, "is_polar": false, "nearest_neighbours_Å": {"Ir–Pt": 2.74, "Ag–Ag": 2.77}, "neighbours": {"Ir": "6 Pt at 2.74 Å and 6 Ir at 2.77 Å [cuboctahedron]", "Pt": "3 Ir at 2.74 Å, 6 Pt at 2.77 Å and 3 Ag at 2.89 Å [cuboctahedron]", "Ag": "6 Ag at 2.77 Å and 6 Pt at 2.89 Å [cuboctahedron]"}, "lowest_mixture_of_other_formulas": [{"formula": "PtAg", "space_group": "R-3m", "share_of_atoms": 0.5, "formation_energy_eV_per_atom": -0.082, "structure_is_from": "the Materials Project"}, {"formula": "Ir", "share_of_atoms": 0.25}, {"formula": "Pt", "share_of_atoms": 0.25}], "energy_above_that_mixture_meV_per_atom": 92}, "notes_on_the_results": {"notes": ["No lower state came from starting with parallel or opposed spins."]}, "run_times": {"relaxation_and_ground_state": ["The learned potential PET-MAD, first guess at the structure, which DFT may not use (4 atoms): 15 s on 4 vCPUs (AMD EPYC).", "r²SCAN single point, 11 runs: from 5 s (4 atoms, 675 k-points, light settings) to 18 s (8 atoms, 361 k-points, spin-polarised, light settings) on 4 vCPUs (AMD EPYC), summing to 2.1 min.", "r²SCAN single point, 4 runs (8 atoms, 392 k-points, spin-polarised, light settings): 12 s each on 16 vCPUs (AMD EPYC), summing to 48 s.", "r²SCAN relaxation (4 atoms, 675 k-points, 5 steps): 11 s on 4 vCPUs (AMD EPYC).", "r²SCAN relaxation (4 atoms, 3,456 k-points, 7 steps): 13 s on 16 vCPUs (AMD EPYC).", "r²SCAN single point with band energies (4 atoms, 784 k-points, bands at 338 k-points): 16 s on 4 vCPUs (AMD EPYC).", "r²SCAN single point with density of states (4 atoms, 2,646 k-points): 21 s on 4 vCPUs (AMD EPYC).", "r²SCAN+SOC single point with density of states (4 atoms, 2,646 k-points): 31 s on 16 vCPUs (AMD EPYC).", "Together these used 37 vCPU-minutes."]}}